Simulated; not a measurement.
{"formula": "Na3Ag2SbO6", "space_group": "C2/m", "property": "refractive index and optical absorption", "method": {"name": "r²SCAN by independent particles, moved to HSE06's gap, without excitons, local fields, phonons or spin–orbit coupling", "program": "dft", "known_error": "We have no test on magnets, and in our tests on 54 other crystals with direct gaps over 1.2 eV, it missed the refractive index measured below the gap by 3% on average."}, "notes": ["The onsets share the error of HSE06's gap. We have no test on such magnets, and in our tests on 44 magnetic insulators of 3d metals HSE06 missed the measured gap by 0.7 eV on average.", "The remaining notes are on the crystal's structure and ground state.", "r²SCAN can choose the wrong magnetic order, or give one to a crystal that really has none."], "caution": "Some of these results are doubtful; see the notes after them.", "structure": {"cell": {"a": 6.009, "b": 9.433, "c": 5.876, "beta": 115.05}, "sites": [["Na", "2a", 0, 0, 0], ["Na", "4g", 0, 0.3256, 0], ["Ag", "4h", 0, 0.1691, 0.5], ["Sb", "2d", 0, 0.5, 0.5], ["O", "4i", 0.2726, 0, 0.6833], ["O", "8j", 0.2009, 0.3493, 0.7336]], "relaxed_in": "r²SCAN", "starting_structure": "a calculated one, made by putting other elements into a structure from the Materials Project or the Crystallography Open Database and relaxing it with the learned potential PET-OMat"}, "values": {"refractive_index_at_long_wavelengths": 2.33, "electronic_permittivity": 5.61, "refractive_index_at_589_nm": 4.35, "refractive_index_at_589_nm_by_polarisation": {"at 10° from c": 2.11, "at 15° from a": 3.07, "at 5° from b": 7.83}, "birefringence_at_long_wavelengths": 1.026, "birefringence_at_589_nm": 5.723, "abbe_number": null, "onset_of_direct_absorption_at_1_per_μm_eV": 2.08, "onset_above_band_gap_eV": 0.11, "onset_of_direct_absorption_at_10_per_μm_eV": 2.08, "direct_absorption_at_589_nm_per_μm": 20, "efficiency_of_an_ideal_solar_cell_0.5_μm_thick_by_direct_absorption_percent": 19.7}, "ground_state": {"method": "r²SCAN", "program": "dft", "energy_above_hull_meV_per_atom": 35, "magnetic_order": "antiferromagnetic"}, "notes_on_the_results": {"notes": ["Every transition is moved up by 1.25 eV, which makes the least direct gap 2.08 eV, as in HSE06. The band gap in HSE06 is 1.97 eV, and without phonons nothing is absorbed between the two.", "The transition across r²SCAN's least direct gap is weak: its Kane energy 2|p|²/m is 0.16 eV, as a mean over polarisations. No transition at that point up to 3.0 eV higher has a mean Kane energy of 1 eV. But absorption is strong just above that gap, so the transition across the least direct gap doesn't describe the edge.", "The polarisations' onsets lie close together: their spread, from where one reaches 1 per μm to where all do, is 0.04 eV.", "Up to 9 eV, the mean ε₂, smoothed by 0.1 eV, has peaks of 15 at 2.2 eV, 3.3 at 3.4 eV, 2.5 at 4.5 eV and 1.8 at 5.5 eV.", "Light of 589 nm lies above the direct gap, so the index there is the real part of a complex one, which we haven't tested and which can change fast with the wavelength. The mean index doesn't rise from 656 nm to 486, where it is 3.01 and 1.73, so it has no Abbe number.", "The mean indices, the absorption, its onsets and the efficiency are from n and k averaged over the three principal polarisations, whose permittivities are the eigenvalues of the complex tensor. The electronic permittivity is the mean of those eigenvalues in the static limit, and so needn't be the mean index squared. At 589 nm the three polarisations have indices of 2.13, 3.09 and 7.82, and coefficients 4πk/λ of 1.3, 8.0 and 51 per μm. The principal polarisations aren't all linear here, so their indices differ from those of linear ones, which give the birefringence. Where the polarisations differ much, a real film or powder can be far from their mean, depending on its grains' size and orientation.", "Sunlight (AM1.5G) offers 15.2 mA/cm² above the band gap of 1.97 eV, of which a film 500 nm thick on a mirror, with no reflection at its front, absorbs 12.8 by direct transitions. With only the radiative loss of a perfect absorber with that gap, a film's efficiency would be 19.7%. That is as uncertain as the absorption near the edge.", "The shift exceeds the gap that it corrects, so the strength of the absorption near the edge is uncertain. Where that absorption is strong, the index is uncertain too, even at long wavelengths. In a magnet one shift for all transitions is crude, and those within an ion's own shell, which colour many such crystals, are missing. Its magnetic order, with its orbitals, has less symmetry than the given structure, and so adds to any difference between polarisations. Domains, or warmth, would average that part out. If p, d or f levels of Sb form a band edge, spin–orbit coupling mixes them, which can brighten a weak or forbidden transition, though not one that parity forbids.", "The remaining notes are on the crystal's structure and ground state.", "Without a U, the gap in r²SCAN of a compound with moments on an open d shell can be several times too narrow."]}, "run_times": {"this_property": ["HSE06 single point with band energies (24 atoms, 24 k-points, bands at 10 k-points, spin-polarised): 84 s on 16 vCPUs (Intel Xeon).", "r²SCAN single point with independent-particle optics (24 atoms, 147 k-points, 184 bands, k·p interpolation between the k-points, spin-polarised): 2.0 min on 16 vCPUs (Intel Xeon).", "r²SCAN single point with independent-particle optics (24 atoms, 147 k-points, 1 k-point for the optics, 31 empty bands, spin-polarised): 1.8 min on 16 vCPUs (Intel Xeon).", "Together these used 83 vCPU-minutes."]}}